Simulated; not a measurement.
{"material": "TiNi₃ on ZnTe(001)", "family": "metallic compounds on III–V and II–VI semiconductors", "design": {"semiconductor": "ZnTe", "face": "(001)", "contact": "TiNi3"}, "name": "TiNi₃ on ZnTe(001)", "semiconductor": "ZnTe", "semiconductor_face": "(001)", "contact": "TiNi3", "contact_structure": "relaxed from COD 1010452", "contact_space_group": "P6_3/mmc", "spin": "none, so any magnetic order is left out", "terminating_element": null, "segregated_element": null, "method": "Periodic cells of alternating semiconductor and contact, each with two interfaces and its own orientation of the contact, which takes the strain. The learned potential PET-MAD chose each cell's endings and arrangement. Our DFT code then relaxed all but the semiconductor's middle in r²SCAN (PAW, 480 eV). A barrier joins r²SCAN's Fermi level to the bulk's HSE06 band edges through the electrostatic potential in that middle, with spin–orbit coupling in the valence edge. It and the interface energy are means of the cell's two interfaces. The interface energy is against the bulk semiconductor and the strained contact, whose strain energy is the learned potential's, at the chemical potentials given, which are in the middle of any range that is left free, and against the pure element for any added atoms. That with no reservoir has each cell at the potentials that favour it least, of those that the two crystals allow. A relaxation has settled once its forces are under 0.12 eV/Å and the next step promises under 0.03 eV, or once they are under 0.35 eV/Å and two steps have gained under 0.03 eV.", "check_against_measurements": {"summary": "This method failed its comparison with measurements on such contacts. Against 47 published barriers of cleanly laid contacts on III–V crystals, nearly all pure metals and two on an antimony-covered face, it was 0.30 eV off (root mean square), and 0.19 eV too low on average. The difference between two contacts on one crystal was 0.22 eV off, which is worse than the 0.17 eV of predicting none, though the difference between two semiconductors under one metal did beat that. These compounds, the ordered alloys and interface energies are unchecked. So these values are this method's, and aren't known to be a real contact's.", "properties": {}}, "notes": ["with one cell, the barrier is that of the arrangement found, and another search could give a different one", "every interface is clean and at 0 K; the search lets the outer 3 to 4 Å of each crystal mix, which for a reactive metal can take up most or all of the contact, as that may be only 11 Å thick", "the search is short and can miss the lowest arrangement, and the barriers have no image lowering or band bending", "the k-mesh is shifted to leave out the zone's centre, so states at a band's very edge aren't sampled; a negative barrier means that the Fermi level lies in the band, and its size is rough", "VASP supplied the band edges' small steps from the k-mesh to the true extrema, and the spin–orbit shift", "the comparison with measurements above has no II–VI crystal; in a separate one, electron barriers on ZnS, ZnTe and CdTe were nearly 0.4 eV too low"], "caution": "Some of these results are doubtful; see the notes after them.", "electron_barrier_eV": 1.32, "hole_barrier_eV": 0.63, "hse06_band_gap_eV": 1.96, "interface_energy_J_per_m2": 1.23, "interface_energy_with_no_reservoir_J_per_m2": 1.51, "values_are": "means over the cells", "cells_without_a_result": 0, "barrier_standard_error_eV": 0.53, "barrier_standard_error_is": "from the difference between a cell's two interfaces", "chemical_potentials_against_the_elements_eV": {"Zn": -0.57, "Te": -0.57, "Ti": -0.94, "Ni": -0.31}, "cells": [{"contact_face": "(0001)", "contact_strains_percent": [2.7, -1.2], "area_angstrom2": 112.2, "formula": "Ni135Te54Ti45Zn47", "electron_barrier_eV": 1.32, "hole_barrier_eV": 0.63, "interface_energy_J_per_m2": 1.23, "rough_electron_barriers_at_the_semiconductors_upper_and_lower_faces_from_the_field_in_its_middle_eV": [1.86, 0.79], "k_mesh": [4, 2, 1], "largest_force_eV_per_angstrom": 0.047, "relaxation_settled": true, "thickest_mixed_layer_angstrom": 0.0, "contact_atoms": 180, "contact_atoms_over_3.6_angstrom_from_the_semiconductors": 142, "structure_from_the_learned_potential": {"lattice_angstrom": [[-8.647, 0.0, 0.0], [-4.324, -12.971, 0.0], [-6.052, -5.463, 44.85]], "species": ["Ni", "Ni", "Ni", "Ni", "Ni", "Ni", "Ni", "Ni", "Ni", "Ni", "Ni", "Ni", "Ni", "Ni", "Ni", "Ti", "Ti", "Ti", "Ti", "Ti", "Ti", "Ti", "Ti", "Ti", "Ti", "Ni", "Ni", "Ni", "Ni", "Ni", "Ni", "Ni", "Ni", "Ni", "Ni", "Ni", "Ni", "Ni", "Ni", "Ni", "Te", "Te", "Te", "Te", "Te", "Te", "Zn", "Zn", "Zn", "Zn", "Zn", "Zn", "Te", "Te", "Te", "Te", "Te", "Te", "Zn", "Zn", "Zn", "Zn", "Zn", "Zn", "Te", "Te", "Te", "Te", "Te", "Te", "Zn", "Zn", "Zn", "Zn", "Zn", "Zn", "Te", "Te", "Te", "Te", "Te", "Te", "Zn", "Zn", "Zn", "Zn", "Zn", "Zn", "Te", "Te", "Te", "Te", "Te", "Te", "Zn", "Zn", "Zn", "Zn", "Zn", "Zn", "Te", "Te", "Te", "Te", "Te", "Te", "Zn", "Zn", "Zn", "Zn", "Zn", "Zn", "Te", "Te", "Te", "Te", "Te", "Te", "Zn", "Zn", "Zn", "Zn", "Zn", "Zn", "Te", "Te", "Te", "Te", "Te", "Te", "Zn", "Zn", "Zn", "Zn", "Te", "Te", "Zn", "Te", "Te", "Te", "Te", "Ni", "Ni", "Ni", "Ni", "Ni", "Ni", "Ni", "Ni", "Ti", "Ni", "Ni", "Ni", "Ni", "Ni", "Ni", "Ni", "Ti", "Ti", "Ti", "Ti", "Ti", "Ti", "Ti", "Ti", "Ti", "Ni", "Ni", "Ni", "Ni", "Ni", "Ni", "Ni", "Ni", "Ni", "Ni", "Ni", "Ni", "Ni", "Ni", "Ni", "Ti", "Ti", "Ti", "Ti", "Ti", "Ni", "Ni", "Ni", "Ni", "Ni", "Ni", "Ni", "Ni", "Ni", "Ni", "Ni", "Ni", "Ni", "Ni", "Ni", "Ni", "Ni", "Ni", "Ni", "Ni", "Ni", "Ni", "Ni", "Ni", "Ni", "Ni", "Ni", "Ni", "Ni", "Ni", "Ti", "Ti", "Ti", "Ti", "Ti", "Ti", "Ti", "Ti", "Ti", "Ti", "Ni", "Ni", "Ni", "Ni", "Ni", "Ni", "Ni", "Ni", "Ni", "Ni", "Ni", "Ni", "Ni", "Ni", "Ni", "Ni", "Ni", "Ni", "Ni", "Ni", "Ni", "Ni", "Ni", "Ni", "Ni", "Ni", "Ni", "Ni", "Ni", "Ni", "Ti", "Ti", "Ti", "Ti", "Ti", "Ti", "Ti", "Ti", "Ti", "Ti", "Ni", "Ni", "Ni", "Ni", "Ni", "Ni", "Ni", "Ni", "Ni", "Ni", "Ni", "Ni", "Ni", "Ni", "Ni"], "cartesian_positions_angstrom": [[-2.135, -5.557, -17.226], [-2.136, -3.059, -17.226], [-8.558, -6.901, -17.218], [-8.557, -1.714, -17.218], [-6.452, -2.967, -17.216], [-6.453, -5.649, -17.216], [-4.232, -4.308, -17.215], [-6.46, -8.142, -17.199], [-6.461, -0.474, -17.198], [-10.758, -10.748, -17.189], [-6.435, -10.839, -17.19], [-4.222, -9.492, -17.185], [-8.545, -12.093, -17.184], [-2.129, -0.347, -17.184], [-10.777, -8.268, -17.183], [-8.592, -4.308, -17.169], [-4.261, -1.707, -17.156], [-4.261, -6.908, -17.157], [-4.248, -12.104, -17.124], [-8.572, -9.482, -17.125], [-10.058, -6.898, -15.268], [-1.411, -1.72, -15.269], [-5.73, -4.311, -15.249], [-10.049, -12.116, -15.218], [-5.727, -9.476, -15.217], [-10.014, -4.308, -15.22], [-12.141, -10.793, -15.195], [-7.835, -3.025, -15.203], [-7.817, -10.791, -15.195], [-7.836, -5.59, -15.203], [-5.704, -6.893, -15.19], [-5.704, -1.721, -15.189], [-3.527, -3.063, -15.188], [-3.526, -5.552, -15.189], [-5.686, -12.119, -15.136], [-10.01, -9.469, -15.137], [-3.544, -8.213, -15.13], [-3.543, -0.403, -15.129], [-7.843, -8.147, -15.122], [-7.844, -0.468, -15.121], [-4.185, -6.731, -13.094], [-4.188, -1.888, -13.092], [-4.666, -10.959, -12.984], [-8.989, -10.633, -12.983], [-8.441, -6.601, -12.975], [-8.443, -2.019, -12.974], [-10.67, -6.52, -11.506], [-2.024, -2.123, -11.506], [-11.131, -10.813, -11.422], [-6.809, -10.803, -11.419], [-6.314, -6.533, -11.427], [-6.316, -2.112, -11.424], [-2.105, -4.32, -10.042], [-6.374, -4.322, -10.0], [-6.537, -12.971, -9.935], [-10.858, -8.642, -9.937], [-6.504, -8.661, -9.911], [-10.83, -12.951, -9.911], [-8.594, -4.321, -8.459], [-4.24, -4.322, -8.42], [-4.36, -12.974, -8.387], [-8.682, -8.639, -8.389], [-8.667, -12.967, -8.362], [-4.34, -8.646, -8.364], [-8.648, -6.464, -6.912], [-8.648, -2.18, -6.912], [-4.32, -6.47, -6.894], [-4.32, -2.174, -6.894], [-8.649, -10.798, -6.883], [-4.325, -10.815, -6.883], [-6.486, -10.809, -5.35], [-6.486, -6.486, -5.35], [-10.809, -10.809, -5.35], [-2.162, -6.486, -5.35], [-2.162, -2.162, -5.35], [-6.486, -2.162, -5.35], [-6.486, -8.647, -3.822], [-6.486, -4.324, -3.822], [-10.809, -8.647, -3.822], [-2.162, -4.324, -3.822], [-2.162, 0.0, -3.822], [-6.486, 0.0, -3.822], [-4.324, -12.971, -2.293], [-4.324, -8.647, -2.293], [-8.647, -12.971, -2.293], [-8.647, -8.647, -2.293], [-8.647, -4.324, -2.293], [-4.324, -4.324, -2.293], [-4.324, -10.809, -0.764], [-4.324, -6.486, -0.764], [-8.647, -10.809, -0.764], [-8.647, -6.486, -0.764], [-8.647, -2.162, -0.764], [-4.324, -2.162, -0.764], [-6.486, -2.162, 0.764], [-10.809, -10.809, 0.764], [-2.162, -2.162, 0.764], [-6.486, -10.809, 0.764], [-6.486, -6.486, 0.764], [-2.162, -6.486, 0.764], [-6.486, 0.0, 2.293], [-10.809, -8.647, 2.293], [-2.162, 0.0, 2.293], [-6.486, -8.647, 2.293], [-6.486, -4.324, 2.293], [-2.162, -4.324, 2.293], [-4.324, -4.324, 3.822], [-8.647, -12.971, 3.822], [-8.647, -4.324, 3.822], [-4.324, -12.971, 3.822], [-4.324, -8.647, 3.822], [-8.647, -8.647, 3.822], [-4.324, -2.162, 5.35], [-8.647, -10.809, 5.35], [-8.647, -2.162, 5.35], [-4.324, -10.809, 5.35], [-4.324, -6.486, 5.35], [-8.647, -6.486, 5.35], [-10.822, -6.476, 6.896], [-2.186, -2.163, 6.907], [-6.478, -6.573, 6.895], [-6.461, -2.155, 6.905], [-10.813, -10.686, 6.872], [-6.487, -10.824, 6.877], [-6.161, -12.964, 8.369], [-2.56, -4.324, 8.374], [-6.684, -8.699, 8.428], [-10.582, -8.611, 8.444], [-6.404, 0.045, 8.446], [-6.463, -4.345, 8.494], [-4.309, -8.873, 9.253], [-8.897, -4.223, 9.343], [-8.379, -12.632, 9.528], [-6.956, -0.317, 11.054], [-9.053, -2.117, 11.13], [-4.218, -11.022, 11.178], [-5.978, -4.569, 11.181], [-8.615, -6.191, 11.22], [-8.539, -10.44, 11.244], [-4.438, -1.985, 11.263], [-4.376, -6.998, 11.334], [-7.496, -4.626, 13.202], [-5.357, -0.649, 13.2], [-5.322, -3.319, 13.243], [-11.802, -12.328, 13.27], [-5.263, -8.46, 13.29], [-1.024, -0.705, 13.291], [-9.582, -8.464, 13.313], [-5.312, -5.83, 13.316], [-7.452, -12.351, 13.32], [-9.673, -11.074, 13.332], [-9.669, -3.268, 13.326], [-7.408, -9.73, 13.337], [-5.37, -11.048, 13.345], [-3.124, -1.979, 13.338], [-3.064, -7.193, 13.377], [-9.692, -5.882, 13.385], [-7.434, -2.005, 13.362], [-11.74, -9.737, 13.381], [-3.11, -4.59, 13.385], [-7.399, -7.215, 13.415], [-4.602, -12.373, 15.279], [-8.908, -4.573, 15.295], [-4.599, -1.974, 15.279], [-8.915, -9.767, 15.299], [-4.585, -7.18, 15.318], [-8.953, -12.375, 15.313], [-6.726, -3.358, 15.308], [-6.727, -0.62, 15.313], [-4.626, -4.571, 15.334], [-4.625, -9.768, 15.35], [-11.056, -11.116, 15.35], [-6.732, -11.033, 15.357], [-6.723, -5.828, 15.353], [-2.402, -0.734, 15.346], [-2.401, -3.234, 15.353], [-8.945, -1.984, 15.349], [-6.702, -8.545, 15.37], [-8.942, -7.176, 15.374], [-2.401, -5.914, 15.388], [-11.028, -8.414, 15.386], [-11.775, -9.772, 17.422], [-7.449, -7.175, 17.422], [-3.131, -4.574, 17.432], [-7.452, -1.987, 17.394], [-7.456, -12.369, 17.414], [-9.605, -8.479, 17.414], [-5.282, -5.873, 17.398], [-9.612, -3.286, 17.399], [-5.293, -0.695, 17.376], [-5.285, -11.07, 17.398], [-3.127, -7.169, 17.415], [-7.451, -4.576, 17.396], [-3.134, -1.985, 17.387], [-11.78, -12.365, 17.392], [-7.452, -9.777, 17.406], [-5.284, -8.467, 17.408], [-9.608, -5.873, 17.413], [-5.291, -3.276, 17.379], [-0.967, -0.687, 17.397], [-9.61, -11.072, 17.391], [-5.938, -7.172, 19.453], [-1.614, -4.577, 19.456], [-5.944, -1.986, 19.44], [-5.94, -12.366, 19.448], [-10.262, -9.773, 19.452], [-3.859, -5.928, 19.457], [-8.18, -3.332, 19.447], [-3.862, -0.744, 19.443], [-3.857, -11.123, 19.45], [-8.178, -8.526, 19.455], [-3.855, -8.419, 19.456], [-8.177, -5.82, 19.455], [-3.862, -3.226, 19.448], [-8.181, -0.641, 19.445], [-8.183, -11.017, 19.45], [-10.31, -7.174, 19.449], [-5.99, -4.576, 19.44], [-1.668, -1.987, 19.438], [-10.315, -12.367, 19.434], [-5.988, -9.774, 19.442], [-11.777, -9.772, 21.498], [-7.453, -7.174, 21.5], [-3.13, -4.579, 21.501], [-7.452, -1.988, 21.498], [-7.454, -12.368, 21.495], [-3.129, -7.172, 21.502], [-7.453, -4.577, 21.501], [-3.13, -1.987, 21.498], [-11.776, -12.368, 21.496], [-7.453, -9.772, 21.497], [-5.29, -8.47, 21.498], [-9.613, -5.874, 21.504], [-5.291, -3.281, 21.499], [-0.967, -0.692, 21.497], [-9.615, -11.07, 21.496], [-9.613, -8.474, 21.5], [-5.29, -5.876, 21.501], [-9.612, -3.284, 21.502], [-5.29, -0.694, 21.496], [-5.289, -11.071, 21.496], [-2.399, -5.927, 23.551], [-6.721, -3.334, 23.551], [-2.4, -0.746, 23.547], [-11.049, -11.124, 23.541], [-6.726, -8.524, 23.54], [-11.048, -8.416, 23.543], [-6.723, -5.822, 23.549], [-2.397, -3.232, 23.551], [-6.721, -0.641, 23.548], [-6.724, -11.018, 23.539], [-8.966, -7.172, 23.547], [-4.641, -4.578, 23.551], [-8.964, -1.989, 23.55], [-8.966, -12.368, 23.544], [-4.645, -9.77, 23.539], [-4.592, -7.172, 23.556], [-8.912, -4.578, 23.565], [-4.589, -1.99, 23.563], [-4.591, -12.369, 23.554], [-8.918, -9.772, 23.552], [-11.783, -9.771, 25.567], [-7.458, -7.172, 25.578], [-3.131, -4.582, 25.59], [-7.454, -1.988, 25.59], [-7.458, -12.37, 25.577], [-9.622, -8.47, 25.59], [-5.292, -5.871, 25.599], [-9.617, -3.284, 25.61], [-5.29, -0.689, 25.605], [-5.294, -11.068, 25.584], [-3.127, -7.174, 25.6], [-7.446, -4.576, 25.608], [-3.122, -1.992, 25.608], [-11.774, -12.366, 25.599], [-7.454, -9.77, 25.58], [-5.295, -8.473, 25.585], [-9.614, -5.882, 25.607], [-5.293, -3.286, 25.611], [-0.969, -0.699, 25.598], [-9.623, -11.072, 25.59]]}, "structure_relaxed_in_r2scan": {"lattice_angstrom": [[-8.647, 0.0, 0.0], [-4.324, -12.971, 0.0], [-6.036, -5.461, 44.837]], "species": ["Ni", "Ni", "Ni", "Ni", "Ni", "Ni", "Ni", "Ni", "Ni", "Ni", "Ni", "Ni", "Ni", "Ni", "Ni", "Ti", "Ti", "Ti", "Ti", "Ti", "Ti", "Ti", "Ti", "Ti", "Ti", "Ni", "Ni", "Ni", "Ni", "Ni", "Ni", "Ni", "Ni", "Ni", "Ni", "Ni", "Ni", "Ni", "Ni", "Ni", "Te", "Te", "Te", "Te", "Te", "Te", "Zn", "Zn", "Zn", "Zn", "Zn", "Zn", "Te", "Te", "Te", "Te", "Te", "Te", "Zn", "Zn", "Zn", "Zn", "Zn", "Zn", "Te", "Te", "Te", "Te", "Te", "Te", "Zn", "Zn", "Zn", "Zn", "Zn", "Zn", "Te", "Te", "Te", "Te", "Te", "Te", "Zn", "Zn", "Zn", "Zn", "Zn", "Zn", "Te", "Te", "Te", "Te", "Te", "Te", "Zn", "Zn", "Zn", "Zn", "Zn", "Zn", "Te", "Te", "Te", "Te", "Te", "Te", "Zn", "Zn", "Zn", "Zn", "Zn", "Zn", "Te", "Te", "Te", "Te", "Te", "Te", "Zn", "Zn", "Zn", "Zn", "Zn", "Zn", "Te", "Te", "Te", "Te", "Te", "Te", "Zn", "Zn", "Zn", "Zn", "Te", "Te", "Zn", "Te", "Te", "Te", "Te", "Ni", "Ni", "Ni", "Ni", "Ni", "Ni", "Ni", "Ni", "Ti", "Ni", "Ni", "Ni", "Ni", "Ni", "Ni", "Ni", "Ti", "Ti", "Ti", "Ti", "Ti", "Ti", "Ti", "Ti", "Ti", "Ni", "Ni", "Ni", "Ni", "Ni", "Ni", "Ni", "Ni", "Ni", "Ni", "Ni", "Ni", "Ni", "Ni", "Ni", "Ti", "Ti", "Ti", "Ti", "Ti", "Ni", "Ni", "Ni", "Ni", "Ni", "Ni", "Ni", "Ni", "Ni", "Ni", "Ni", "Ni", "Ni", "Ni", "Ni", "Ni", "Ni", "Ni", "Ni", "Ni", "Ni", "Ni", "Ni", "Ni", "Ni", "Ni", "Ni", "Ni", "Ni", "Ni", "Ti", "Ti", "Ti", "Ti", "Ti", "Ti", "Ti", "Ti", "Ti", "Ti", "Ni", "Ni", "Ni", "Ni", "Ni", "Ni", "Ni", "Ni", "Ni", "Ni", "Ni", "Ni", "Ni", "Ni", "Ni", "Ni", "Ni", "Ni", "Ni", "Ni", "Ni", "Ni", "Ni", "Ni", "Ni", "Ni", "Ni", "Ni", "Ni", "Ni", "Ti", "Ti", "Ti", "Ti", "Ti", "Ti", "Ti", "Ti", "Ti", "Ti", "Ni", "Ni", "Ni", "Ni", "Ni", "Ni", "Ni", "Ni", "Ni", "Ni", "Ni", "Ni", "Ni", "Ni", "Ni"], "cartesian_positions_angstrom": [[-2.141, -5.565, -17.212], [-2.141, -3.056, -17.211], [-8.575, -6.906, -17.199], [-8.574, -1.715, -17.198], [-6.459, -2.969, -17.205], [-6.459, -5.652, -17.205], [-4.25, -4.31, -17.218], [-6.462, -8.15, -17.192], [-6.462, -0.47, -17.191], [-10.767, -10.752, -17.182], [-6.444, -10.84, -17.181], [-4.241, -9.496, -17.18], [-8.564, -12.096, -17.179], [-2.133, -0.356, -17.174], [-10.78, -8.265, -17.174], [-8.598, -4.311, -17.162], [-4.267, -1.71, -17.15], [-4.267, -6.911, -17.15], [-4.252, -12.104, -17.132], [-8.576, -9.488, -17.132], [-10.073, -6.9, -15.245], [-1.426, -1.717, -15.243], [-5.742, -4.309, -15.257], [-10.052, -12.113, -15.199], [-5.729, -9.476, -15.2], [-10.03, -4.31, -15.226], [-12.164, -10.791, -15.2], [-7.848, -3.009, -15.206], [-7.84, -10.798, -15.199], [-7.847, -5.61, -15.206], [-5.717, -6.902, -15.196], [-5.717, -1.716, -15.195], [-3.552, -3.06, -15.198], [-3.552, -5.559, -15.198], [-5.705, -12.106, -15.154], [-10.028, -9.484, -15.152], [-3.556, -8.206, -15.145], [-3.556, -0.414, -15.144], [-7.861, -8.169, -15.139], [-7.862, -0.448, -15.139], [-4.152, -6.747, -13.106], [-4.154, -1.876, -13.104], [-4.697, -11.001, -13.002], [-9.021, -10.597, -13.0], [-8.391, -6.61, -12.982], [-8.391, -2.015, -12.981], [-10.64, -6.517, -11.532], [-1.994, -2.128, -11.535], [-11.161, -10.833, -11.442], [-6.837, -10.784, -11.442], [-6.27, -6.524, -11.426], [-6.27, -2.117, -11.425], [-2.087, -4.322, -10.04], [-6.361, -4.321, -9.98], [-6.535, -12.966, -9.951], [-10.858, -8.649, -9.95], [-6.495, -8.66, -9.905], [-10.82, -12.954, -9.903], [-8.586, -4.322, -8.464], [-4.223, -4.322, -8.423], [-4.362, -12.972, -8.402], [-8.685, -8.642, -8.403], [-8.654, -12.968, -8.368], [-4.33, -8.646, -8.369], [-8.648, -6.467, -6.908], [-8.648, -2.177, -6.908], [-4.316, -6.471, -6.888], [-4.316, -2.174, -6.888], [-8.647, -10.798, -6.879], [-4.324, -10.816, -6.879], [-6.486, -10.809, -5.35], [-6.486, -6.486, -5.35], [-10.809, -10.809, -5.35], [-2.162, -6.486, -5.35], [-2.162, -2.162, -5.35], [-6.486, -2.162, -5.35], [-6.486, -8.647, -3.822], [-6.486, -4.324, -3.822], [-10.809, -8.647, -3.822], [-2.162, -4.324, -3.822], [-2.162, 0.0, -3.822], [-6.486, 0.0, -3.822], [-4.324, -12.971, -2.293], [-4.324, -8.647, -2.293], [-8.647, -12.971, -2.293], [-8.647, -8.647, -2.293], [-8.647, -4.324, -2.293], [-4.324, -4.324, -2.293], [-4.324, -10.809, -0.764], [-4.324, -6.486, -0.764], [-8.647, -10.809, -0.764], [-8.647, -6.486, -0.764], [-8.647, -2.162, -0.764], [-4.324, -2.162, -0.764], [-6.486, -2.162, 0.764], [-10.809, -10.809, 0.764], [-2.162, -2.162, 0.764], [-6.486, -10.809, 0.764], [-6.486, -6.486, 0.764], [-2.162, -6.486, 0.764], [-6.486, 0.0, 2.293], [-10.809, -8.647, 2.293], [-2.162, 0.0, 2.293], [-6.486, -8.647, 2.293], [-6.486, -4.324, 2.293], [-2.162, -4.324, 2.293], [-4.324, -4.324, 3.822], [-8.647, -12.971, 3.822], [-8.647, -4.324, 3.822], [-4.324, -12.971, 3.822], [-4.324, -8.647, 3.822], [-8.647, -8.647, 3.822], [-4.324, -2.162, 5.35], [-8.647, -10.809, 5.35], [-8.647, -2.162, 5.35], [-4.324, -10.809, 5.35], [-4.324, -6.486, 5.35], [-8.647, -6.486, 5.35], [-10.822, -6.467, 6.897], [-2.19, -2.16, 6.909], [-6.475, -6.584, 6.896], [-6.451, -2.145, 6.911], [-10.812, -10.662, 6.872], [-6.487, -10.816, 6.874], [-6.14, -12.96, 8.359], [-2.553, -4.317, 8.375], [-6.692, -8.703, 8.429], [-10.562, -8.597, 8.443], [-6.409, 0.058, 8.44], [-6.44, -4.344, 8.481], [-4.3, -8.849, 9.216], [-8.877, -4.173, 9.32], [-8.371, -12.594, 9.473], [-6.882, -0.335, 11.067], [-9.051, -2.093, 11.134], [-4.184, -11.059, 11.21], [-6.026, -4.6, 11.192], [-8.576, -6.121, 11.229], [-8.509, -10.445, 11.269], [-4.486, -2.037, 11.27], [-4.357, -6.989, 11.342], [-7.505, -4.642, 13.239], [-5.356, -0.668, 13.218], [-5.319, -3.342, 13.256], [-11.811, -12.335, 13.284], [-5.288, -8.438, 13.32], [-1.031, -0.699, 13.325], [-9.604, -8.495, 13.359], [-5.311, -5.846, 13.339], [-7.468, -12.336, 13.314], [-9.678, -11.064, 13.36], [-9.679, -3.264, 13.334], [-7.421, -9.73, 13.372], [-5.367, -11.048, 13.37], [-3.144, -1.978, 13.345], [-3.084, -7.197, 13.404], [-9.684, -5.914, 13.402], [-7.446, -2.008, 13.359], [-11.766, -9.731, 13.369], [-3.105, -4.601, 13.387], [-7.422, -7.222, 13.402], [-4.615, -12.374, 15.289], [-8.927, -4.572, 15.292], [-4.613, -1.977, 15.275], [-8.929, -9.764, 15.317], [-4.598, -7.187, 15.327], [-8.957, -12.374, 15.322], [-6.733, -3.36, 15.312], [-6.735, -0.621, 15.317], [-4.622, -4.577, 15.349], [-4.63, -9.767, 15.364], [-11.072, -11.108, 15.358], [-6.744, -11.036, 15.367], [-6.735, -5.84, 15.359], [-2.417, -0.74, 15.355], [-2.412, -3.237, 15.358], [-8.945, -1.987, 15.353], [-6.717, -8.537, 15.39], [-8.942, -7.182, 15.389], [-2.41, -5.917, 15.395], [-11.044, -8.418, 15.407], [-11.774, -9.772, 17.415], [-7.446, -7.177, 17.419], [-3.128, -4.576, 17.424], [-7.449, -1.987, 17.386], [-7.456, -12.369, 17.403], [-9.606, -8.481, 17.428], [-5.286, -5.872, 17.404], [-9.612, -3.284, 17.401], [-5.295, -0.697, 17.379], [-5.288, -11.072, 17.406], [-3.125, -7.17, 17.424], [-7.452, -4.579, 17.396], [-3.133, -1.989, 17.388], [-11.778, -12.368, 17.396], [-7.45, -9.778, 17.416], [-5.284, -8.47, 17.419], [-9.608, -5.876, 17.418], [-5.294, -3.28, 17.381], [-0.967, -0.691, 17.402], [-9.614, -11.077, 17.4], [-5.938, -7.174, 19.461], [-1.615, -4.578, 19.459], [-5.944, -1.989, 19.444], [-5.942, -12.37, 19.452], [-10.263, -9.776, 19.46], [-3.852, -5.925, 19.462], [-8.173, -3.33, 19.449], [-3.855, -0.743, 19.445], [-3.85, -11.123, 19.454], [-8.171, -8.524, 19.462], [-3.848, -8.426, 19.462], [-8.17, -5.827, 19.459], [-3.855, -3.233, 19.45], [-8.174, -0.648, 19.447], [-8.176, -11.025, 19.455], [-10.305, -7.176, 19.447], [-5.987, -4.578, 19.434], [-1.663, -1.988, 19.433], [-10.312, -12.37, 19.431], [-5.984, -9.776, 19.441], [-11.776, -9.773, 21.494], [-7.452, -7.175, 21.496], [-3.129, -4.58, 21.499], [-7.452, -1.989, 21.492], [-7.453, -12.368, 21.49], [-3.129, -7.174, 21.506], [-7.453, -4.579, 21.503], [-3.13, -1.989, 21.499], [-11.776, -12.37, 21.5], [-7.453, -9.773, 21.502], [-5.291, -8.473, 21.504], [-9.614, -5.874, 21.507], [-5.291, -3.284, 21.501], [-0.967, -0.694, 21.501], [-9.615, -11.073, 21.501], [-9.615, -8.474, 21.506], [-5.292, -5.874, 21.505], [-9.614, -3.283, 21.504], [-5.291, -0.695, 21.498], [-5.29, -11.072, 21.5], [-2.406, -5.925, 23.554], [-6.729, -3.331, 23.552], [-2.406, -0.744, 23.549], [-11.056, -11.121, 23.544], [-6.734, -8.52, 23.544], [-11.056, -8.421, 23.547], [-6.731, -5.826, 23.551], [-2.405, -3.236, 23.553], [-6.728, -0.644, 23.551], [-6.733, -11.023, 23.544], [-8.965, -7.173, 23.548], [-4.64, -4.579, 23.553], [-8.962, -1.989, 23.551], [-8.964, -12.37, 23.545], [-4.644, -9.771, 23.543], [-4.598, -7.172, 23.552], [-8.917, -4.578, 23.558], [-4.593, -1.989, 23.556], [-4.596, -12.368, 23.55], [-8.922, -9.772, 23.548], [-11.78, -9.772, 25.563], [-7.455, -7.172, 25.575], [-3.128, -4.582, 25.587], [-7.452, -1.987, 25.586], [-7.455, -12.37, 25.574], [-9.616, -8.472, 25.593], [-5.291, -5.876, 25.602], [-9.613, -3.285, 25.611], [-5.286, -0.691, 25.608], [-5.293, -11.072, 25.59], [-3.129, -7.175, 25.603], [-7.449, -4.578, 25.61], [-3.125, -1.992, 25.608], [-11.776, -12.367, 25.602], [-7.453, -9.772, 25.588], [-5.293, -8.47, 25.59], [-9.61, -5.88, 25.608], [-5.289, -3.284, 25.61], [-0.967, -0.694, 25.601], [-9.616, -11.071, 25.591]]}}], "notes_on_the_results": {"notes": ["in cell 1 the two interfaces together are rich in the semiconductor's anions, as the search could choose among a face's endings and add atoms; a real contact with fewer to draw on could have another barrier", "the search could add or remove atoms at the chemical potentials given, as if from a reservoir, and the interface energy includes what that gained; had the two crystals been their only source, with pure elements left over, the same cells would give 1.51 J/m², or less if those elements reacted in turn", "the calculated gap is 0.2 to 0.4 eV narrower than the measured one"]}, "run_times": ["structure search with the learned potential PET-MAD (281 atoms): 1,794 s on 16 vCPUs (AMD EPYC).", "r²SCAN relaxation in our DFT code (281 atoms): 682 s on 60 vCPUs (AMD EPYC).", "r²SCAN single point in our DFT code (281 atoms): 2,097 s on 60 vCPUs (AMD EPYC)."]}